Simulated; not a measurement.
{"formula": "Fe3Cr2Si3O12", "space_group": "Cc", "property": "electronic permittivity and Born charges", "method": {"name": "HSE06 perturbation theory, with the ions held, on the structure from r²SCAN+U (U = 2.5 eV on Fe and 1 eV on Cr), in its magnetic order", "program": "dft", "known_error": "In our tests of HSE06 on 15 magnetic insulators, beside four in which it gave no value or didn't finish, the electronic permittivity was typically 6% from the measured one, and no crystal's mean error was much over 10%, except in two compounds of Eu, whose values were 20 and 51% too high."}, "notes": ["The indices and the reflectance, at normal incidence, hold well below the gap and above the vibrations, and the polarisability is by Clausius and Mossotti's relation. A single permittivity is a mean over directions, and the single index and the reflectance follow from the mean electronic permittivity. The principal indices are listed lowest first, and the birefringence is their spread.", "Tensors have x along a and y in the plane of a and b, and a Born tensor is that of the atom at its site's listed position, with a row for each direction of the field. An element's sites are numbered in the structure's order.", "The structure's stability wasn't tested in HSE06.", "The remaining notes are on the crystal's structure and ground state.", "In our tests on oxides, the gap in r²SCAN with a U missed measured ones by 0.5 eV on average, and was about as often too wide as too narrow.", "r²SCAN+U can choose the wrong magnetic order, or give one to a crystal that really has none.", "With a U, an order of the d orbitals can distort a crystal far more than it really does."], "caution": "The crystal's structure or ground state is in some doubt; see the notes after the results.", "values": {"electronic_permittivity": 3.74, "refractive_index": 1.93, "principal_refractive_indices": [1.932, 1.933, 1.933], "birefringence": 0.001, "reflectance_below_the_gap": 0.101, "electronic_polarisability_Å3_per_formula_unit": 22.7, "electronic_permittivity_tensor": [[3.74, 0, 0], [0, 3.74, 0], [0, 0, 3.73]], "born_charges_e": [{"site": "Fe1", "mean": 2.47, "tensor": [[2.43, -0.08, -0.05], [-0.07, 2.5, -0.07], [-0.07, -0.05, 2.48]]}, {"site": "Fe2", "mean": 2.47, "tensor": [[2.44, -0.08, -0.07], [-0.07, 2.49, -0.06], [-0.08, -0.04, 2.49]]}, {"site": "Fe3", "mean": 2.47, "tensor": [[2.42, -0.04, 0.03], [-0.04, 2.5, 0.08], [0.04, 0.07, 2.5]]}, {"site": "Fe4", "mean": 2.47, "tensor": [[2.56, 0, 0], [-0.01, 2.49, 0.01], [0, 0.01, 2.36]]}, {"site": "Fe5", "mean": 2.47, "tensor": [[2.55, 0, 0], [0, 2.34, -0.01], [0.02, -0.01, 2.53]]}, {"site": "Fe6", "mean": 2.47, "tensor": [[2.43, 0.04, 0.05], [0.05, 2.49, -0.06], [0.04, -0.06, 2.49]]}, {"site": "Cr1", "mean": 3.27, "tensor": [[3.25, 0.13, 0.16], [0.12, 3.2, 0.09], [-0.1, -0.1, 3.36]]}, {"site": "Cr2", "mean": 3.27, "tensor": [[3.28, 0.12, -0.1], [-0.14, 3.37, 0.11], [-0.11, -0.08, 3.15]]}, {"site": "Cr3", "mean": 3.27, "tensor": [[3.28, -0.14, -0.11], [-0.13, 3.2, 0.1], [0.16, -0.07, 3.33]]}, {"site": "Cr4", "mean": 3.27, "tensor": [[3.27, 0.12, 0.16], [-0.12, 3.39, -0.08], [0.16, 0.08, 3.16]]}, {"site": "Si1", "mean": 3.46, "tensor": [[3.25, -0.22, 0.22], [0.21, 3.56, 0.31], [-0.2, 0.32, 3.57]]}, {"site": "Si2", "mean": 3.46, "tensor": [[3.89, -0.01, 0], [0, 3.26, -0.3], [0, 0.29, 3.24]]}, {"site": "Si3", "mean": 3.46, "tensor": [[3.89, 0.01, -0.02], [0.02, 3.26, -0.3], [-0.04, 0.3, 3.25]]}, {"site": "Si4", "mean": 3.47, "tensor": [[3.25, -0.23, 0.2], [0.2, 3.55, 0.32], [-0.21, 0.33, 3.59]]}, {"site": "Si5", "mean": 3.46, "tensor": [[3.25, -0.19, -0.23], [0.23, 3.57, -0.31], [0.21, -0.32, 3.56]]}, {"site": "Si6", "mean": 3.46, "tensor": [[3.25, 0.2, -0.21], [-0.21, 3.56, 0.32], [0.22, 0.32, 3.58]]}, {"site": "O1", "mean": -2.02, "tensor": [[-1.63, 0.03, -0.1], [-0.05, -1.82, -0.37], [-0.14, -0.3, -2.62]]}, {"site": "O2", "mean": -2.03, "tensor": [[-1.85, -0.24, 0.29], [-0.27, -2.03, 0.52], [0.37, 0.42, -2.2]]}, {"site": "O3", "mean": -2.03, "tensor": [[-1.89, -0.23, 0.29], [-0.26, -2.01, 0.52], [0.36, 0.42, -2.19]]}, {"site": "O4", "mean": -2.02, "tensor": [[-1.64, 0.03, -0.09], [-0.05, -1.8, -0.36], [-0.12, -0.29, -2.63]]}, {"site": "O5", "mean": -2.03, "tensor": [[-1.88, 0.3, 0.23], [0.37, -2.18, -0.42], [0.26, -0.51, -2.02]]}, {"site": "O6", "mean": -2.03, "tensor": [[-1.63, 0.03, 0.07], [-0.06, -1.83, 0.38], [0.12, 0.31, -2.63]]}, {"site": "O7", "mean": -2.03, "tensor": [[-2.56, -0.25, -0.41], [-0.27, -1.7, -0.05], [-0.29, -0.11, -1.83]]}, {"site": "O8", "mean": -2.03, "tensor": [[-1.86, -0.3, -0.26], [-0.39, -2.19, -0.38], [-0.27, -0.49, -2.05]]}, {"site": "O9", "mean": -2.03, "tensor": [[-1.66, -0.09, -0.04], [-0.13, -2.61, 0.32], [0.07, 0.4, -1.82]]}, {"site": "O10", "mean": -2.02, "tensor": [[-2.55, -0.4, 0.21], [-0.29, -1.83, 0.14], [0.23, 0.12, -1.68]]}, {"site": "O11", "mean": -2.03, "tensor": [[-1.86, 0.24, -0.29], [0.25, -2.04, 0.5], [-0.38, 0.39, -2.19]]}, {"site": "O12", "mean": -2.03, "tensor": [[-2.56, -0.22, 0.41], [-0.24, -1.7, 0.11], [0.29, 0.15, -1.82]]}, {"site": "O13", "mean": -2.03, "tensor": [[-2.55, -0.39, -0.2], [-0.28, -1.83, -0.14], [-0.23, -0.1, -1.7]]}, {"site": "O14", "mean": -2.03, "tensor": [[-1.69, -0.08, 0.05], [-0.11, -2.64, -0.33], [-0.06, -0.39, -1.77]]}, {"site": "O15", "mean": -2.03, "tensor": [[-1.68, 0.07, 0.05], [0.1, -2.63, 0.32], [-0.06, 0.38, -1.78]]}, {"site": "O16", "mean": -2.03, "tensor": [[-2.57, 0.4, -0.22], [0.28, -1.83, 0.11], [-0.25, 0.05, -1.69]]}, {"site": "O17", "mean": -2.03, "tensor": [[-2.59, 0.22, 0.42], [0.24, -1.69, -0.08], [0.29, -0.12, -1.81]]}, {"site": "O18", "mean": -2.03, "tensor": [[-1.88, -0.21, -0.3], [-0.23, -2.02, -0.5], [-0.37, -0.41, -2.18]]}, {"site": "O19", "mean": -2.03, "tensor": [[-2.55, 0.41, 0.24], [0.3, -1.83, -0.15], [0.25, -0.11, -1.7]]}, {"site": "O20", "mean": -2.03, "tensor": [[-1.66, 0.08, -0.04], [0.12, -2.62, -0.31], [0.05, -0.37, -1.82]]}, {"site": "O21", "mean": -2.03, "tensor": [[-1.85, 0.31, -0.26], [0.4, -2.19, 0.39], [-0.27, 0.49, -2.06]]}, {"site": "O22", "mean": -2.03, "tensor": [[-2.57, 0.25, -0.41], [0.27, -1.71, 0.06], [-0.28, 0.11, -1.82]]}, {"site": "O23", "mean": -2.03, "tensor": [[-1.65, -0.03, 0.08], [0.07, -1.8, -0.4], [0.12, -0.32, -2.64]]}, {"site": "O24", "mean": -2.02, "tensor": [[-1.89, -0.3, 0.22], [-0.37, -2.17, 0.41], [0.25, 0.5, -2.0]]}]}, "structure": {"cell": {"a": 11.693, "b": 16.554, "c": 10.102, "beta": 125.17}, "sites": [["Fe", "4a", 0, 0.063, 0], ["Fe", "4a", 0.1218, 0.4369, 0.248], ["Fe", "4a", 0.249, 0.1863, 0.0014], ["Fe", "4a", 0.3098, 0.1266, 0.3713], ["Fe", "4a", 0.3114, 0.3739, 0.8751], ["Fe", "4a", 0.3697, 0.1871, 0.7485], ["Cr", "4a", 0.0602, 0.2505, 0.1235], ["Cr", "4a", 0.0608, 0.25, 0.6242], ["Cr", "4a", 0.3117, 0.0005, 0.6241], ["Cr", "4a", 0.3116, 0.4997, 0.6244], ["Si", "4a", 0.0004, 0.4369, 0.4997], ["Si", "4a", 0.0611, 0.3762, 0.8747], ["Si", "4a", 0.062, 0.1242, 0.3754], ["Si", "4a", 0.1227, 0.0633, 0.7479], ["Si", "4a", 0.2504, 0.3124, 0.4995], ["Si", "4a", 0.3719, 0.3131, 0.2473], ["O", "4a", 0.015, 0.1884, 0.9319], ["O", "4a", 0.0439, 0.3545, 0.0204], ["O", "4a", 0.0807, 0.1467, 0.2309], ["O", "4a", 0.1061, 0.3116, 0.316], ["O", "4a", 0.1302, 0.3036, 0.8324], ["O", "4a", 0.166, 0.0614, 0.9335], ["O", "4a", 0.1658, 0.4531, 0.6426], ["O", "4a", 0.1691, 0.4504, 0.9139], ["O", "4a", 0.1743, 0.155, 0.7455], ["O", "4a", 0.1958, 0.0079, 0.2079], ["O", "4a", 0.2252, 0.1049, 0.5223], ["O", "4a", 0.2263, 0.2919, 0.6404], ["O", "4a", 0.2592, 0.2416, 0.2075], ["O", "4a", 0.3088, 0.4034, 0.5072], ["O", "4a", 0.3148, 0.4042, 0.2419], ["O", "4a", 0.3604, 0.2404, 0.5338], ["O", "4a", 0.3962, 0.2935, 0.1064], ["O", "4a", 0.3975, 0.1036, 0.2294], ["O", "4a", 0.4263, 0.0081, 0.5383], ["O", "4a", 0.448, 0.1546, 0.002], ["O", "4a", 0.4548, 0.4505, 0.8352], ["O", "4a", 0.4573, 0.4537, 0.1062], ["O", "4a", 0.4594, 0.0608, 0.8151], ["O", "4a", 0.491, 0.3037, 0.9163]], "relaxed_in": "r²SCAN+U (U = 2.5 eV on Fe and 1 eV on Cr)", "starting_structure": "a calculated one from the Materials Project"}, "ground_state": {"method": "r²SCAN+U", "program": "dft", "energy_above_hull_meV_per_atom": 34, "magnetic_order": "ferromagnetic", "kind_of_order_is_decided_in_this_method": false}, "notes_on_the_results": {"notes": ["The remaining notes are on the crystal's structure and ground state.", "The crystal's structure is within 0.1 Å of space group Ia-3d.", "The crystal's relaxation began in space group Ia-3d with 80 atoms in the primitive cell, and didn't keep that symmetry.", "The magnetic order is undecided, since the lowest states are too close to rank with confidence."]}, "run_times": {"this_property": ["HSE06 single point (80 atoms, 4 k-points, spin-polarised): 71 min on 16 vCPUs (Intel Xeon).", "HSE06 DFPT permittivity and Born charges with their ground state (80 atoms, 4 k-points, further k-points of its own for the field's response, spin-polarised): 24 min on 32 vCPUs (AMD EPYC).", "Together these used 32 vCPU-hours."]}}